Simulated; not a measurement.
{"formula": "SrRu2SiP", "space_group": "I4mm", "property": "relaxed structure and formation energy", "method": {"name": "r²SCAN", "program": "dft", "known_error": "On compounds other than oxides and halides in our tests, it missed measured formation enthalpies by 0.06 eV per atom and volumes by 1.6% on average. Its competing phases and elements may have used any of our builds. Put on one zero, their energies agreed within 0.13 meV per atom in nine of ten, but about one magnetic run in fifty ended in another state."}, "notes": ["A learned potential took the relaxation's first steps, and DFT finished it. No distortion of lower symmetry was looked for, except any that an order of spins or orbitals brings, so the crystal may be unstable against one.", "The hull is built from a list of measured and predicted phases of these elements, in the same method. Most of those were relaxed by a learned potential and then loosely by DFT, which in a few left the potential's cell as it was.", "In our tests the cohesive energies of 22 transition metals missed by 0.4 eV per atom on average, and a compound carries its elements' errors in proportion.", "The states at the Fermi level are averaged over about 0.1 eV.", "Our list of phases has no other structure of this formula, so none was compared."], "values": {"formation_energy_eV_per_atom": -0.897, "energy_above_hull_meV_per_atom": 5, "cohesive_energy_eV_per_atom": 5.39, "band_gap_eV": 0.0, "states_at_fermi_level_per_eV_per_atom": 0.41, "unenhanced_sommerfeld_coefficient_mJ_per_K2_per_mol_of_atoms": 0.96, "density_g_per_cm3": 6.43, "volume_Å3_per_atom": 18.01, "magnetic_order": "none", "dimensions_of_bonding": 3, "is_polar": true, "nearest_neighbours_Å": {"Ru–P": 2.32, "Ru–Si": 2.35, "Sr–P": 3.3}, "neighbours": {"Sr": "4 P at 3.30 Å, 8 Ru (4 at 3.31 and 4 at 3.38 Å) and 4 Si at 3.32 Å [1 more Si at 3.70 Å]", "Ru": "2 P at 2.32 Å, 2 Si at 2.35 Å and 4 Ru at 2.93 Å", "Si": "4 Ru at 2.35 Å and 4 Sr at 3.32 Å [1 more Sr at 3.70 Å]", "P": "4 Ru at 2.32 Å and 4 Sr at 3.30 Å"}, "lowest_mixture_of_other_formulas": [{"formula": "SrRu2P2", "space_group": "I4/mmm", "share_of_atoms": 0.5, "formation_energy_eV_per_atom": -1.045, "structure_is_from": "the Materials Project"}, {"formula": "SrRu2Si2", "space_group": "Fddd", "share_of_atoms": 0.5, "formation_energy_eV_per_atom": -0.759, "structure_is_from": "Alexandria"}], "energy_above_that_mixture_meV_per_atom": 5}, "structure": {"cell": {"a": 4.141, "c": 10.506}, "sites": [["Sr", "2a", 0, 0, 0], ["Ru", "4b", 0, 0.5, 0.2454], ["Si", "2a", 0, 0, 0.3518], ["P", "2a", 0, 0, 0.6455]], "relaxed_in": "r²SCAN", "before_relaxation": {"source": "a guess, made by putting other elements into another crystal's structure, and relaxing or resizing it with learned potentials", "space_group": "I4mm", "cell": {"a": 4.124, "c": 10.794}, "sites": [["Sr", "2a", 0, 0, 0], ["Ru", "4b", 0, 0.5, 0.244], ["Si", "2a", 0, 0, 0.347], ["P", "2a", 0, 0, 0.6458]]}}, "notes_on_the_results": {"notes": ["Through its 4 P, Sr shares edges with 4 Sr, and corners with 4 Sr (Sr–P–Sr 125°). That count leaves out Ru and Si.", "The formation energy is relative to fcc Sr (ferromagnetic in r²SCAN, unlike the real metal; the moments lower that metal by about 8 meV per Sr atom), hcp Ru, diamond Si and black P (measured enthalpies usually start from red P or else from white P, which lies higher).", "The relaxed crystal is itself among the listed phases, one built by analogy with a form of CaRu₂SiP.", "No lower state came from starting with parallel spins."]}, "run_times": {"relaxation_and_ground_state": ["The learned potential PET-MAD, first guess at the structure, which DFT may not use (5 atoms): 9 s on 4 vCPUs (Intel Xeon).", "r²SCAN single point, 5 runs (5 atoms): from 5 s (400 k-points, light settings) to 13 s (972 k-points) on 4 vCPUs (AMD EPYC), summing to 47 s.", "r²SCAN relaxation (5 atoms, 400 k-points, 6 steps): 13 s on 4 vCPUs (AMD EPYC).", "r²SCAN single point with band energies (5 atoms, 512 k-points, bands at 210 k-points): 20 s on 4 vCPUs (AMD EPYC).", "Together these used 5.9 vCPU-minutes."]}}